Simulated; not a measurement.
{"formula": "Sr2AlOsO6", "space_group": "Fm-3m", "property": "effective masses", "method": {"name": "r²SCAN without spin–orbit coupling or phonons, as the bare bands' conductivity masses, averaged over each edge's carriers at 300 K", "program": "The DFT code and BoltzTraP2 26.3.1", "known_error": "We have no test on magnets, whose masses depend strongly on the functional."}, "notes": ["The distance to the next band is the least at one k-point, among the states within 0.1 eV of the edge.", "The masses are averaged over magnetic domains.", "Spin–orbit coupling on its heavy atoms can change the masses markedly.", "The moments are held in their order, which a real crystal may have lost at 300 K. Another order, even of nearly the same energy, can halve or double a heavy mass.", "The remaining notes are on the crystal's structure and ground state.", "The magnetic orders were compared without spin–orbit coupling, which is strong on Os, and can change which is lowest.", "r²SCAN can choose the wrong magnetic order, or give one to a crystal that really has none."], "caution": "Some of these results are doubtful; see the notes after them.", "values": {"electron_mass_mₑ": 0.95, "electron_density_of_states_mass_mₑ": 2.1, "effective_density_of_conduction_states_at_300_K_per_cm3": 7.5e+19, "distance_to_the_next_conduction_band_of_its_spin_eV": 0.58, "hole_mass_mₑ": 1.6, "hole_density_of_states_mass_mₑ": 2.9, "effective_density_of_valence_states_at_300_K_per_cm3": 1.2e+20, "distance_to_the_next_valence_band_of_its_spin_eV": 0.48}, "structure": {"cell": {"a": 7.719}, "sites": [["Sr", "8c", 0.25, 0.25, 0.25], ["Al", "4a", 0, 0, 0], ["Os", "4b", 0.5, 0.5, 0.5], ["O", "24e", 0.2464, 0, 0]], "relaxed_in": "r²SCAN", "starting_structure": "a calculated one from the Alexandria database"}, "ground_state": {"method": "r²SCAN", "program": "dft", "energy_above_hull_meV_per_atom": 0, "magnetic_order": "antiferromagnetic"}, "notes_on_the_results": {"notes": ["The gap of these bands, 0.52 eV, is well under HSE06's, 1.73, but HSE06 can overstate the gaps of such compounds, so either may be the nearer.", "The real crystal may be a metal, without these band edges.", "The magnetic cell is twice as large as the crystal's primitive cell. That folds the bands, so the next band can be the same one, brought from another wavevector.", "The remaining notes are on the crystal's structure and ground state.", "Without a U, the gap in r²SCAN of a compound with moments on an open d shell can be several times too narrow."]}, "run_times": {"this_property": ["r²SCAN single point with band energies, 5 runs (20 atoms, 245 k-points, spin-polarised): from 20 s (bands at 32 k-points) to 41 s (bands at 151 k-points) on 16 vCPUs (Intel Xeon), summing to 2.8 min.", "BoltzTraP2, band interpolation and Boltzmann transport (20 atoms, 6 bands, 387 irreducible k-points): 5 s on 4 vCPUs (AMD EPYC).", "Together these used 45 vCPU-minutes."]}}